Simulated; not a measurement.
{"material": "amorphous Ge₇₄Bi₂₀Al₆ oxide", "family": "optical oxide films and glasses", "design": {"base": "Ge", "second": "Al", "second_percent": 6, "third": "Bi", "third_percent": 20, "fourth": null, "fourth_percent": 0}, "nominal_atomic_percent": {"Al": 2.09, "Bi": 6.97, "Ge": 25.78, "O": 65.16}, "method": "One cell of this glass, which learned potentials quenched from the melt and DFT then relaxed. One cell's values scatter about the glass's. Springs kept the hot anions from pairing. So fast a quench leaves more disorder than a real glass has, and the composition may really crystallise or unmix. VASP then calculated the cells in r²SCAN+rVV10 at one k-point, without spin. A cell counts as relaxed if no force is over 0.15 eV/Å. A learned potential proposes how the ions follow a strain or a field, and directions in which it slides are pinned. That can leave one cell's modulus a fifth too high. The moduli are Voigt's averages, an upper bound. Neighbours are counted within 1.32 times the cation's usual distance to its three nearest anions, and their means are over the cations. The mean bond length averages each kind of bond's median. The formation energy is from the elements' crystals and molecules, whose runs had their own cutoff and k-meshes, with no correction. The electrons' responses are plain r²SCAN's. The spectrum is of independent electrons on a finer mesh, with the empty bands raised by HSE06's shift. Tauc's line is fitted where α is 30,000 to 200,000 per cm, and no gap is given where it ends well below the cells' lowest transitions. The index is at 633 nm, from ε∞ in a finite field, with that spectrum's dispersion.", "check_against_measurements": {"summary": "Against measurements on dense films and bulk glasses of oxides and oxynitrides, this method's mean error, and its root-mean-square error in a change, were: density 1% low and 5% (45 cases); Young's modulus 18% low and 21% (29 cases); index 1% high and 3% (34 cases); dielectric constant κ 3% low and 37% (76 cases); Tauc gap 13% low and 23% (31 cases, and 1 with no value). Over amorphous materials of all sorts, they were 1% high and 2% for 50 bond lengths, and 1% high and 13% for 53 coordination numbers. No formation energy or thermal conductivity was compared.", "properties": {"density": {"bar": "met", "least_change_taken_as_resolved": "12%"}, "Young's modulus": {"bar": "missed, with an error in a change of 21% (23% among films), against a bar of 11% and 64% for predicting no change", "least_change_taken_as_resolved": "26%"}, "refractive index": {"bar": "missed, with an error in a change of 4.1% among films, against a bar of 3.5% and 19% for predicting no change", "least_change_taken_as_resolved": "7%"}, "dielectric constant κ": {"bar": "missed, with an error in a change of 37% (45% among films), against a bar of 15% and 90% for predicting no change", "least_change_taken_as_resolved": "57%"}, "Tauc gap": {"bar": "missed, with an error in a change of 23%, against a bar of 9% and 39% for predicting no change", "least_change_taken_as_resolved": "26%"}, "mean bond length": {"bar": "missed, with an error in a change of 2.7% among films, against a bar of 2% and 22% for predicting no change", "least_change_taken_as_resolved": "4%"}, "mean coordination number": {"bar": "missed, with an error in a change of 13% (15% among films), against a bar of 10% and 69% for predicting no change", "least_change_taken_as_resolved": "17%"}}}, "atoms_in_the_cell": {"Al": 1, "Bi": 7, "Ge": 26, "O": 64}, "density_g_per_cm3": 4.612, "youngs_modulus_gpa": 42.107, "mean_coordination": 4.471, "mean_bond_length_angstrom": 1.903, "formation_energy_ev_per_atom": -1.692, "bulk_modulus_gpa": 32.188, "shear_modulus_gpa": 16.423, "failures": [], "structure_from_the_learned_potential": {"cubic_cell_side_angstrom": 11.874, "positions_angstrom": {"Al": [[9.119, 7.098, 11.511]], "Bi": [[6.358, 7.783, 4.241], [11.848, 5.953, 9.635], [10.427, 3.656, 7.447], [7.657, 5.614, 8.116], [11.804, 4.353, 3.789], [1.845, 7.347, 3.04], [10.521, 9.803, 10.371]], "Ge": [[11.852, 11.302, 3.049], [3.246, 6.689, 11.602], [6.055, 3.148, 2.988], [8.822, 10.438, 3.919], [8.426, 4.012, 4.798], [11.123, 2.988, 10.82], [6.602, 11.32, 6.133], [3.406, 4.542, 4.273], [1.253, 1.255, 0.494], [9.493, 11.803, 7.746], [4.87, 5.605, 6.759], [3.625, 11.22, 11.645], [2.921, 10.996, 2.86], [7.982, 5.386, 2.069], [6.825, 11.691, 10.919], [8.427, 2.24, 9.761], [6.163, 7.675, 10.865], [6.707, 9.455, 8.407], [1.399, 4.397, 0.742], [2.192, 9.159, 9.798], [9.126, 8.493, 6.15], [2.236, 7.6, 7.213], [7.796, 9.611, 0.948], [4.907, 0.452, 3.825], [10.077, 1.083, 4.902], [11.824, 6.672, 5.94]], "O": [[8.199, 3.457, 8.559], [9.092, 5.845, 0.833], [9.564, 1.025, 9.136], [10.145, 5.433, 8.564], [3.565, 10.091, 10.326], [11.669, 4.322, 11.867], [4.94, 6.511, 11.237], [9.395, 2.952, 11.047], [0.755, 11.871, 1.575], [11.81, 3.499, 9.31], [0.734, 9.828, 10.429], [8.359, 7.672, 4.826], [0.885, 6.533, 7.717], [11.589, 4.879, 6.003], [10.466, 7.57, 10.399], [7.946, 11.256, 0.324], [10.512, 7.583, 6.677], [2.564, 5.046, 11.503], [7.867, 0.186, 7.101], [9.029, 4.934, 3.445], [11.572, 0.877, 4.008], [3.403, 6.266, 3.931], [7.343, 10.553, 9.651], [1.853, 3.806, 4.355], [6.207, 6.349, 5.897], [4.06, 4.338, 5.884], [4.428, 3.755, 3.069], [5.268, 11.747, 11.667], [10.131, 10.287, 8.282], [5.494, 0.632, 5.469], [1.441, 7.736, 5.654], [3.104, 10.417, 1.223], [5.94, 1.398, 2.768], [6.828, 6.58, 2.558], [7.802, 9.622, 2.679], [7.663, 6.854, 10.554], [8.733, 0.343, 4.089], [11.741, 1.443, 11.334], [5.701, 10.317, 7.276], [2.387, 7.459, 10.238], [5.644, 4.933, 8.153], [10.394, 10.394, 2.842], [6.314, 8.911, 0.257], [2.96, 7.5, 1.189], [6.839, 3.379, 4.562], [10.518, 0.728, 6.555], [9.745, 2.798, 4.898], [2.199, 9.125, 8.052], [1.425, 10.369, 3.57], [8.69, 4.758, 6.328], [11.788, 6.483, 4.119], [2.619, 0.756, 11.417], [4.528, 10.577, 3.571], [1.145, 5.42, 2.115], [3.807, 6.932, 7.252], [1.675, 2.758, 1.296], [7.056, 3.881, 1.754], [9.731, 9.977, 5.41], [3.223, 0.825, 3.303], [8.004, 8.583, 7.562], [9.131, 8.71, 0.341], [7.006, 1.46, 10.375], [5.735, 8.302, 9.269], [7.185, 10.232, 4.922]]}}, "structure_relaxed_by_dft": {"cubic_cell_side_angstrom": 11.659, "positions_angstrom": {"Al": [[9.213, 6.911, 11.526]], "Bi": [[6.368, 7.875, 4.022], [0.173, 5.806, 9.308], [10.268, 3.594, 7.108], [7.587, 5.08, 8.521], [11.298, 4.442, 3.554], [1.683, 7.388, 2.727], [10.45, 9.565, 10.223]], "Ge": [[11.413, 11.215, 3.073], [3.254, 6.421, 11.257], [5.917, 3.099, 2.996], [8.515, 10.173, 4.16], [7.792, 4.454, 4.991], [11.029, 2.877, 10.299], [6.278, 11.153, 6.318], [3.182, 4.532, 3.939], [1.104, 1.121, 0.469], [9.346, 11.345, 7.384], [4.988, 5.494, 6.237], [3.587, 10.884, 11.63], [2.769, 10.856, 3.055], [7.914, 5.405, 2.103], [6.72, 11.331, 10.852], [8.371, 1.801, 9.38], [6.139, 7.429, 10.922], [6.491, 9.086, 8.417], [1.3, 4.284, 0.643], [2.404, 8.852, 9.494], [9.13, 8.522, 6.468], [2.546, 7.561, 6.76], [7.753, 9.404, 1.073], [4.786, 0.491, 3.959], [9.593, 1.332, 4.766], [0.133, 6.682, 5.726]], "O": [[8.017, 2.947, 8.118], [9.256, 5.608, 1.023], [9.55, 0.552, 8.974], [9.963, 5.25, 8.552], [3.667, 9.751, 10.309], [11.476, 4.285, 11.317], [4.987, 6.197, 11.353], [9.293, 2.829, 10.501], [0.342, 11.541, 1.436], [0.192, 3.417, 8.856], [0.877, 9.463, 10.015], [8.467, 8.227, 4.738], [1.256, 6.398, 7.284], [11.35, 4.919, 5.753], [10.48, 7.369, 10.358], [7.962, 11.026, 0.403], [10.526, 7.512, 6.644], [2.598, 4.769, 11.24], [7.608, 0.126, 7.261], [8.676, 5.262, 3.7], [11.056, 1.137, 3.765], [3.272, 6.235, 3.486], [7.235, 10.101, 9.662], [1.622, 3.82, 4.004], [6.361, 5.837, 5.108], [3.833, 4.382, 5.571], [4.294, 3.716, 2.823], [5.212, 11.487, 0.051], [9.81, 9.722, 8.103], [5.208, 0.716, 5.652], [1.563, 7.829, 5.314], [2.942, 10.178, 1.443], [5.833, 1.337, 2.831], [6.921, 6.836, 2.204], [7.437, 9.575, 2.769], [7.69, 6.693, 10.681], [8.333, 0.338, 4.123], [11.618, 1.33, 10.837], [5.43, 10.07, 7.435], [2.691, 7.104, 9.7], [5.611, 4.909, 7.715], [10.081, 10.103, 3.153], [6.232, 8.821, 0.341], [2.597, 7.488, 0.746], [6.57, 3.253, 4.634], [10.174, 0.939, 6.409], [9.27, 3.044, 4.871], [2.569, 8.997, 7.754], [1.211, 10.39, 3.716], [8.46, 4.964, 6.516], [11.527, 6.572, 3.923], [2.58, 0.626, 11.355], [4.343, 10.387, 3.792], [0.909, 5.455, 1.854], [4.2, 7.091, 6.428], [1.377, 2.657, 1.293], [7.01, 3.885, 1.859], [9.416, 10.195, 5.831], [3.122, 0.907, 3.386], [7.681, 8.145, 7.465], [9.159, 8.526, 0.584], [6.916, 1.257, 10.159], [5.606, 7.862, 9.283], [6.826, 10.109, 5.048]]}}, "run_times": ["melt and quench on the learned potential PET-MAD-S 1.6 (with VASP's single points, to correct its pressure), 6 runs (98 to 103 atoms): 6,860 to 11,616 s each on 4 vCPUs (AMD EPYC).", "r²SCAN+rVV10 relaxation in VASP, 6 runs (98 to 103 atoms): 1,177 to 4,368 s each on 16 vCPUs (AMD EPYC, Intel Xeon).", "r²SCAN response to a field in VASP, 4 runs (98 to 103 atoms): 2,099 to 6,297 s each on 16 vCPUs (AMD EPYC, Intel Xeon).", "r²SCAN response to a field in VASP (again, by damped steps, as the Born charges had missed their sum rule), 2 runs (103 atoms): 3,841 to 4,710 s each on 16 vCPUs (AMD EPYC).", "r²SCAN+rVV10 force constants in VASP, 2 runs (103 atoms): 1,507 to 1,527 s each on 16 vCPUs (AMD EPYC).", "r²SCAN+rVV10 elastic constants in VASP, 6 runs (98 to 103 atoms): 2,188 to 3,167 s each on 16 vCPUs (AMD EPYC, Intel Xeon).", "HSE06 levels in VASP, 4 runs (98 to 103 atoms): 297 to 404 s each on 16 vCPUs (AMD EPYC, Intel Xeon).", "r²SCAN optical spectrum in VASP, 4 runs (98 to 103 atoms): 722 to 1,988 s each on 16 vCPUs (AMD EPYC, Intel Xeon).", "r²SCAN response to a field in VASP (again, by damped steps, as the Born charges had missed their sum rule), with no result, 2 runs: 8,066 to 8,248 s each on 16 vCPUs (AMD EPYC)."]}